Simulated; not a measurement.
{"formula": "Cr3Ni12In", "space_group": "P4/mmm", "property": "Bader charges", "method": {"name": "r²SCAN, with Bader's analysis of the density", "program": "our DFT code", "known_error": "In our tests on over 100 crystals, our DFT code's and VASP's mean charges of an element differed by 0.01 e in the median, and by about 0.3 e at most, in perchlorates, where our DFT code's match a calculation with all the electrons."}, "notes": ["Sites are numbered by element in the order of the structure's list, and are given only where an element's atoms differ by 0.05 e or more.", "A Bader charge is not an oxidation state: in a salt it's usually smaller, and in an alloy it also counts how the atoms share the space.", "Our own script averages the atoms' charges, and gives any maximum of the density on a bond between two like atoms of a non-metal or metalloid to those atoms.", "Electrons between the atoms, as in an electride, count as an atom's unless the density has a maximum there.", "The remaining notes are on the crystal's structure and ground state.", "r²SCAN puts the magnetic metals Cr, Fe and Co too low in energy beside many of their compounds, so one that has been made can seem unstable, most of all where that element is among its competing phases.", "r²SCAN can give a metal moments that are too large, or that the real one lacks, and can choose the wrong order."], "caution": "The crystal's structure or ground state is in some doubt; see the notes after the results.", "structure": {"cell": {"a": 3.573, "c": 14.255}, "sites": [["Cr", "1a", 0, 0, 0], ["Cr", "2g", 0, 0, 0.2439], ["Ni", "1c", 0.5, 0.5, 0], ["Ni", "1d", 0.5, 0.5, 0.5], ["Ni", "2h", 0.5, 0.5, 0.2437], ["Ni", "4i", 0, 0.5, 0.1223], ["Ni", "4i", 0, 0.5, 0.3638], ["In", "1b", 0, 0, 0.5]], "relaxed_in": "r²SCAN", "starting_structure": "a guess, made by putting other elements into a known structure and scaling its cell"}, "values": {"mean_charges_e": {"Cr": 0.85, "Ni": -0.26, "In": 0.53}, "charges_of_unlike_sites_e": {"Ni1": -0.27, "Ni2": -0.21, "Ni3": -0.26, "Ni4": -0.29, "Ni5": -0.23}, "mean_basin_volumes_Å3": {"Cr": 9.8, "Ni": 11.6, "In": 13.8}}, "ground_state": {"method": "r²SCAN", "program": "our DFT code", "energy_above_hull_meV_per_atom": 38, "magnetic_order": "ferrimagnetic", "kind_of_order_is_decided_in_this_method": false}, "notes_on_the_results": {"notes": ["The remaining notes are on the crystal's structure and ground state.", "The magnetic order is undecided, since the lowest states are too close to rank with confidence."]}, "run_times": {"this_property": ["Our DFT code, r²SCAN single point with Bader charges (16 atoms, 1,352 k-points, spin-polarised): 3.3 min on 16 vCPUs (Intel Xeon)."]}}